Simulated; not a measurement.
{"formula": "FrAuPo2", "space_group": "P4/mbm", "property": "refractive index and optical absorption", "method": {"name": "r²SCAN+rVV10 by independent particles, moved to HSE06's gap, without excitons, local fields, phonons or spin–orbit coupling", "program": "dft", "known_error": "In our test on PbTe, whose gap spin–orbit coupling nearly closes, this method falsely made it a solar cell of 28% efficiency."}, "notes": ["If p, d or f levels of Au and Po form a band edge, spin–orbit coupling mixes them, which can brighten a weak or forbidden transition, though not one that parity forbids.", "The onsets share the error of HSE06's gap. We have no test against measurement on compounds of Po or At, and in our tests on 56 of Tl, Pb or Bi, HSE06 without spin–orbit coupling missed the measured gap by 0.5 eV on average, and was usually too wide.", "Coordinates of k are in the reciprocal axes of the conventional cell.", "The remaining notes are on the crystal's structure and ground state.", "Nearly all the compounds of Fr and Po from which the hull is built are copies of like elements' compounds, so a missing competing phase is likelier than usual.", "The ground state's two gaps alone don't show whether spin–orbit coupling has inverted the bands.", "Without spin–orbit coupling, the gap in r²SCAN+rVV10 of a compound of Pb, Bi or Po can be far wider than the real one, as it is in PbTe and Bi₂Te₃.", "With spin–orbit coupling a gap in r²SCAN+rVV10 is usually too narrow, unless the bands are inverted, so it needn't be nearer the real one than the gap without."], "caution": "Some of these results are doubtful; see the notes after them.", "values": {"refractive_index_at_long_wavelengths": 3.21, "electronic_permittivity": 10.6, "refractive_index_at_589_nm": 3.99, "refractive_index_at_589_nm_by_polarisation": {"across c": 4.81, "along c": 2.33}, "birefringence_at_long_wavelengths": 1.278, "birefringence_at_589_nm": 2.48, "abbe_number": null, "onset_of_direct_absorption_at_1_per_μm_eV": 1.4, "onset_above_band_gap_eV": 0.45, "onset_of_direct_absorption_at_10_per_μm_eV": 1.55, "direct_absorption_at_589_nm_per_μm": 44, "efficiency_of_an_ideal_solar_cell_0.5_μm_thick_by_direct_absorption_percent": 19.8}, "structure": {"cell": {"a": 8.892, "c": 4.172}, "sites": [["Fr", "2a", 0, 0, 0], ["Au", "2d", 0, 0.5, 0], ["Po", "4h", 0.1442, 0.6442, 0.5]], "relaxed_in": "r²SCAN+rVV10", "starting_structure": "a guess, made by putting other elements into another crystal's structure, with its cell estimated from like compounds, by learned potentials and a fit to DFT's volumes"}, "ground_state": {"method": "r²SCAN+rVV10", "program": "dft", "energy_above_hull_meV_per_atom": 49, "magnetic_order": "none"}, "notes_on_the_results": {"notes": ["Spin–orbit coupling takes much of HSE06's gap, so this spectrum, which lacks it, may be far from the real one.", "Every transition is moved up by 0.32 eV, which makes the least direct gap 1.39 eV, as in HSE06. The band gap in HSE06 is 0.95 eV, and without phonons nothing is absorbed between the two.", "The transition across r²SCAN+rVV10's least direct gap, at a point near k = (0.34, 0.34, 0.2), is weak: its Kane energy 2|p|²/m is 0.01 eV, as a mean over polarisations (0.02 across c and 0.00 along c). The first transition at that point whose mean Kane energy is 1 eV or more lies 0.30 eV higher.", "The polarisations' onsets lie close together: their spread, from where one reaches 1 per μm to where all do, is 0.03 eV.", "Up to 8 eV, the mean ε₂, smoothed by 0.1 eV, has peaks of 19 at 1.8 eV, 8.0 at 4.0 eV, 7.7 at 5.2 eV and 3.8 at 7.4 eV.", "Light of 589 nm lies above the direct gap, so the index there is the real part of a complex one, which we haven't tested and which can change fast with the wavelength. The mean index doesn't rise from 656 nm to 486, where it is 3.57 and 2.07, so it has no Abbe number.", "The mean indices, the absorption, its onsets and the efficiency are from n and k averaged over the three principal polarisations, whose permittivities are the eigenvalues of the complex tensor. The electronic permittivity is the mean of those eigenvalues in the static limit, and so needn't be the mean index squared. At 589 nm the three polarisations have indices of 2.33, 4.81 and 4.81, and coefficients 4πk/λ of 84, 23 and 23 per μm. Where the polarisations differ much, a real film or powder can be far from their mean, depending on its grains' size and orientation. Strong transitions at lower photon energies push at least one polarisation's ε₁ near or below zero there. Local fields and those transitions' lifetimes would move and weaken that resonance, so the values at this wavelength are only rough.", "Sunlight (AM1.5G) offers 50.7 mA/cm² above the band gap of 0.95 eV, of which a film 500 nm thick on a mirror, with no reflection at its front, absorbs 32.8 by direct transitions. With only the radiative loss of a perfect absorber with that gap, a film's efficiency would be 19.8%. With so indirect a gap a real film also absorbs with a phonon's help, as silicon does, and could be far more efficient.", "Spin–orbit coupling, which is left out, narrows the least direct gap by 0.46 eV, and may move the onsets by as much. A solar cell's efficiency could be far from this one."]}, "run_times": {"this_property": ["HSE06 single point with band energies (8 atoms, 54 k-points, bands at 8 k-points): 41 s on 32 vCPUs (Intel Xeon).", "r²SCAN+rVV10 single point with independent-particle optics, 2 runs (8 atoms, 108 k-points): 20 s (1 k-point for the optics, 15 empty bands) and 5.1 min (56 empty bands, k·p interpolation between the k-points) on 4 vCPUs (AMD EPYC).", "Together these used 44 vCPU-minutes."]}}